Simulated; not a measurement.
{"series": "Splitting the dimer of FeZ2, in the gas", "what_changes": "the ligand Z", "about": "These values are gathered from the members' own records, and the series may have further members that aren't given here. A pair of members is compared in the methods that have both. The methods disagree on it if two put it in opposite orders, each by more than any stated margin, and it's otherwise too close to tell if one is within that margin. Signs are counted likewise. A percentage is null where the mean size is within the margin. Agreement between methods doesn't show that they're right.", "quantities": [{"quantity": "the reaction's enthalpy at 298 K, in kJ/mol", "methods_and_checks": ["Single points, in Gaussian bases, on PBE0-D3(BJ) structures, with shared vibrational and spin–orbit terms. CCSD(T) is in a triple-zeta basis, with MP2's correction to quadruple zeta. A member may never have been made. The check that follows covers only the members that are marked as within it. On 20 measured enthalpies of splitting dimers (halides of Li, Na, K, Al, Ga, In, Sn and Fe, and Al2Me6), ωB97M-V is off by a mean of 5 kJ/mol (3.1%), and passes the marks that were set beforehand."], "members": [{"member": "FeCl2 (Z = Cl)", "note": "It's within the check. The dimer is bridged by 2 Cl. In ωB97M-V, [FeCl2]2 is a mixture of spins (⟨S²⟩ is 4.00, against 0.00 for a pure singlet), and its energy isn't corrected for that. In ωB97M-V the nonet of [FeCl2]2 is only 6 kJ/mol higher, which is too little to be sure of its spin.", "ωB97M-V": 142.3, "PBE0-D3(BJ)": 137.2, "r²SCAN-D4": 155.0, "ωB97M(2)": 147.5}, {"member": "FeBr2 (Z = Br)", "note": "It's within the check. The dimer is bridged by 2 Br. In ωB97M-V, [FeBr2]2 is a mixture of spins (⟨S²⟩ is 4.00, against 0.00 for a pure singlet), and its energy isn't corrected for that. In ωB97M-V the nonet of [FeBr2]2 is only 8 kJ/mol higher, which is too little to be sure of its spin.", "ωB97M-V": 144.6, "PBE0-D3(BJ)": 142.6, "r²SCAN-D4": 160.2, "ωB97M(2)": 152.6}, {"member": "FeI2 (Z = I)", "note": "It's within the check. The dimer is bridged by 2 I. In ωB97M-V, [FeI2]2 is a mixture of spins (⟨S²⟩ is 3.99, against 0.00 for a pure singlet), and its energy isn't corrected for that. In ωB97M-V the nonet of [FeI2]2 is only 10 kJ/mol higher, which is too little to be sure of its spin.", "ωB97M-V": 157.6, "PBE0-D3(BJ)": 159.2, "r²SCAN-D4": 177.0, "ωB97M(2)": 169.5}], "agreement": {"margin": 4.0, "all methods": {"on_each_member's_sign": {"agree": 3, "disagree": 0}, "on_each_pair's_order": {"agree": 2, "disagree": 0, "too_close_to_tell": 1}}, "PBE0-D3(BJ) against ωB97M-V": {"on_each_member's_sign": {"agree": 3, "disagree": 0}, "on_each_pair's_order": {"agree": 2, "disagree": 0, "too_close_to_tell": 1}, "mean_difference": -1.83, "mean_absolute_difference_as_percent_of_the_mean_size": 2.0, "mean_absolute_difference_in_changes_between_members_as_percent_of_their_mean_size": 43.8}, "r²SCAN-D4 against ωB97M-V": {"on_each_member's_sign": {"agree": 3, "disagree": 0}, "on_each_pair's_order": {"agree": 2, "disagree": 0, "too_close_to_tell": 1}, "mean_difference": 15.9, "mean_absolute_difference_as_percent_of_the_mean_size": 10.7, "mean_absolute_difference_in_changes_between_members_as_percent_of_their_mean_size": 43.8}, "ωB97M(2) against ωB97M-V": {"on_each_member's_sign": {"agree": 3, "disagree": 0}, "on_each_pair's_order": {"agree": 2, "disagree": 0, "too_close_to_tell": 1}, "mean_difference": 8.37, "mean_absolute_difference_as_percent_of_the_mean_size": 5.6, "mean_absolute_difference_in_changes_between_members_as_percent_of_their_mean_size": 43.8}}}]}